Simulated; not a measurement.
{"formula": "C6H3ClN2O4", "space_group": "P2_12_12_1", "property": "effective masses", "method": {"name": "r²SCAN+rVV10 without spin–orbit coupling or phonons, as the bare bands' conductivity masses, averaged over each edge's carriers at 300 K", "program": "The DFT code and BoltzTraP2 26.3.1", "known_error": "We have no test on crystals of molecules or on bands as narrow as its electrons', whose masses depend strongly on the functional, and whose real carriers often hop as small polarons."}, "notes": ["A carrier's mass is the harmonic mean over directions.", "The distance to the next band is the least at one k-point, among the states within 0.1 eV of the edge.", "Values are capped at 50 mₑ. A heavier mass is only rough, and the interpolation's noise can make it far too light.", "Coordinates of k are in the reciprocal axes of the conventional cell.", "The remaining notes are on the crystal's structure and ground state.", "In a crystal of molecules, the gap in r²SCAN+rVV10 was typically 35 to 45% narrower than by G₀W₀ in our tests."], "structure": {"cell": {"a": 5.475, "b": 11.609, "c": 11.632}, "sites": [["C", "4a", 0.0799, 0.0818, 0.3864], ["C", "4a", 0.088, 0.36, 0.1632], ["C", "4a", 0.1077, 0.9051, 0.2759], ["C", "4a", 0.1123, 0.5349, 0.0528], ["C", "4a", 0.1893, 0.0155, 0.3012], ["C", "4a", 0.197, 0.4244, 0.0771], ["H", "4a", 0.1411, 0.1687, 0.4039], ["H", "4a", 0.1522, 0.2732, 0.1786], ["H", "4a", 0.1985, 0.8549, 0.2103], ["O", "4a", 0.0211, 0.1989, 0.944], ["O", "4a", 0.0402, 0.3839, 0.477], ["O", "4a", 0.1098, 0.6702, 0.9083], ["O", "4a", 0.108, 0.6072, 0.4052], ["N", "4a", 0.1148, 0.6306, 0.5078], ["N", "4a", 0.2369, 0.6116, 0.972], ["Cl", "4a", 0.069, 0.9272, 0.7261]], "relaxed_in": "r²SCAN+rVV10", "starting_structure": "a measured one from the Crystallography Open Database"}, "values": {"electron_mass_mₑ": 5.2, "electron_masses_by_direction_mₑ": {"along c": 2.9, "along a": 4.6, "along b": "over 50"}, "electron_density_of_states_mass_mₑ": 7.5, "effective_density_of_conduction_states_at_300_K_per_cm3": 5.1e+20, "conduction_bottom_at": "zone-boundary point k = (0.5, 0, 0)", "distance_to_the_next_conduction_band_eV": 0.0, "hole_mass_mₑ": 2.5, "hole_masses_by_direction_mₑ": {"along a": 1.6, "along c": 2.3, "along b": 7.4}, "hole_density_of_states_mass_mₑ": 2.6, "effective_density_of_valence_states_at_300_K_per_cm3": 1.1e+20, "valence_top_at": "Γ", "distance_to_the_next_valence_band_eV": 0.0}, "ground_state": {"method": "r²SCAN+rVV10", "program": "dft", "energy_above_hull_meV_per_atom": 638, "magnetic_order": "none"}, "notes_on_the_results": {"notes": ["Electrons, whose edge lies at the zone-boundary point k = (0.5, 0, 0): 2.85 mₑ along c, 4.61 along a and 85 along b, with a harmonic mean of 5.18. Their density-of-states mass, with all bands and valleys, is 7.48 mₑ. Two bands meet at the edge, to within 5 meV."]}, "run_times": {"this_property": ["r²SCAN+rVV10 single point with band energies, 7 runs (64 atoms, 12 k-points): from 14 s (bands at 1 k-point) to 11 min (bands at 320 k-points) on 16 vCPUs (Intel Xeon), summing to 28 min.", "BoltzTraP2, band interpolation and Boltzmann transport (64 atoms, 8 bands, 266 irreducible k-points): 9 s on 4 vCPUs (Intel Xeon).", "Together these used 7.5 vCPU-hours."]}}